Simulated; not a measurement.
{"formula": "EuGe2I6", "space_group": "C2/m", "property": "band gap", "method": {"name": "HSE06, without phonons or spin–orbit coupling", "program": "our DFT code", "known_error": "In our tests on three rock-salt chalcogenides of divalent europium, HSE06's gap was 1 to 1.5 eV narrower than the measured one, and we have no test on its other compounds."}, "notes": ["With divalent europium this gap depends on the code: VASP's is usually about 0.3 eV narrower than our DFT code's.", "Spin–orbit coupling, which is left out, may narrow this gap.", "In our tests on 207 iodides, it took 0.2 eV off the gap in the median, and up to 0.5.", "HSE06 with spin–orbit coupling isn't set up here for magnets.", "Coordinates of k are in the reciprocal axes of the conventional cell.", "The remaining notes are on the crystal's structure and ground state.", "r²SCAN can make the volume of a compound of divalent Eu 5% too small.", "r²SCAN puts europium's filled 4f states too high, so the real gap may be much wider than r²SCAN's.", "The ground state's two gaps alone don't show whether spin–orbit coupling has inverted the bands.", "r²SCAN+rVV10 can choose the wrong magnetic order, or give one to a crystal that really has none."], "caution": "The crystal's structure or ground state is in some doubt; see the notes after the results.", "structure": {"cell": {"a": 18.599, "b": 4.348, "c": 8.746, "beta": 101.82}, "sites": [["Eu", "2a", 0, 0, 0], ["Ge", "4i", 0.33, 0, 0.66], ["I", "4i", 0.1766, 0, 0.1026], ["I", "4i", 0.1671, 0, 0.5792], ["I", "4i", 0.4978, 0, 0.732]], "relaxed_in": "r²SCAN+rVV10", "starting_structure": "a guess, made by putting other elements into another crystal's structure, and relaxing or resizing it with learned potentials"}, "values": {"band_gap_eV": 2.24, "gap_type": "direct", "valence_top_at": "zone-boundary point k = (0, 0, 0.5)", "conduction_bottom_at": "zone-boundary point k = (0, 0, 0.5)", "least_direct_gap_eV": 2.24, "band_gap_with_spin_orbit_eV": null}, "ground_state": {"method": "r²SCAN+rVV10", "program": "our DFT code", "energy_above_hull_meV_per_atom": 17, "band_gap_eV": 0.43, "band_gap_with_spin_orbit_eV": 0.25, "magnetic_order": "ferromagnetic", "kind_of_order_is_decided_in_this_method": false}, "notes_on_the_results": {"notes": ["Both edges belong to the majority spin.", "The remaining notes are on the crystal's structure and ground state.", "The magnetic order is undecided, since the lowest states are too close to rank with confidence."]}, "run_times": {"this_property": ["Our DFT code, HSE06 single point with band energies (9 atoms, 25 k-points, bands at 6 k-points, spin-polarised): 60 s on 16 vCPUs (Intel Xeon)."]}}